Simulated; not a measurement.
{"formula": "RbSbBrF3", "space_group": "P-1", "property": "point defect", "of": {"defect": "Ba on Rb's site"}, "method": {"name": "r²SCAN supercell at one k-point, searched from several starting structures in PBEsol, corrected for its size, and set against HSE06's band edges", "program": "VASP 6.6.1, with our DFT code for the band edges and the permittivity, and pydefect 0.10.1 for the correction"}, "notes": ["Charges from +1 to −3 were calculated, in a supercell of 48 atoms whose images lie 9.8 Å apart. There, at one mean-value k-point, away from Γ, VASP relaxed 19 defect structures with PBEsol, and then, with r²SCAN, the best at each charge that the defect held. A relaxation stops, often at its first step in the second functional, once it is predicted to gain under 4 meV more in the first or 8 meV in the second, and that gain is counted. One that runs out of steps may have up to 50 meV left. The size correction (after Kumagai and Oba) uses a static permittivity of 5.6 to 10.1 by axis.", "The band edges are HSE06's, by our DFT code, 4.8 eV apart. Aligned by the mean electrostatic potential, HSE06's valence-band top lies 0.40 eV below r²SCAN's, and its conduction-band bottom 0.19 eV above r²SCAN's, whose gap is 4.18 eV with the supercell's settings. These values leave out spin–orbit coupling, which narrows the ground state's gap by 0.08 eV. Unless it is said below, a deep level stays put while those edges move, so its depth changes by that edge's shift.", "This Ba has its usual valence at a charge of +1, so at −1 the last electrons may be trapped on the host's atoms beside it. Only the nearest neighbours are listed, so longer bonds may be left out.", "The remaining notes are on the crystal's structure and ground state.", "The gap of a halide in r²SCAN is typically 25 to 35% too narrow, by our tests."], "caution": "Some of these results are doubtful; see the notes after them.", "values": {"stable_charges": null, "transition_levels": null, "formation_energy_with_fermi_level_at_valence_band_top_eV": null, "formation_energy_with_fermi_level_in_mid_gap_eV": null}, "structure": {"cell": {"a": 4.494, "b": 7.7, "c": 8.97, "alpha": 110.45, "beta": 100.04, "gamma": 104.07}, "sites": [["Rb", "2i", 0.0148, 0.189, 0.3504], ["Sb", "2i", 0.314, 0.6608, 0.2078], ["Br", "2i", 0.437, 0.2675, 0.0714], ["F", "2i", 0.2209, 0.2584, 0.6988], ["F", "2i", 0.305, 0.6232, 0.415], ["F", "2i", 0.3962, 0.9446, 0.3189]], "relaxed_in": "r²SCAN", "starting_structure": "a measured one from the Crystallography Open Database"}, "ground_state": {"method": "r²SCAN", "program": "our DFT code", "energy_above_hull_meV_per_atom": 0, "magnetic_order": "none"}, "notes_on_the_results": {"notes": ["The defect's levels aren't settled, since at a charge of −2 and −3 the whole cell rearranged. Started from the same rearrangement, the perfect supercell gains nothing that matters in PBEsol, so the rearrangement is the defect's own, and reaches too far for this cell.", "The study goes on without counting those runs of the defect, so none of the numbers below is settled. That leaves no calculated state at a charge of −2 and −3, though one there may be stable. It may lie far lower, so any formation energy below may be far too high, and any charge beyond those that were calculated is a guess. As the Fermi level rises through the gap, the defect's charge goes from +1 to −1. (+1/−1) lies 3.25 eV above the valence-band top and 1.53 eV below the conduction-band bottom. It takes more than one electron at once (negative U), and there the charge 0 lies 0.30 eV higher. A missing state could only deepen the donor level.", "At a charge of +1, it has 7 F at 2.68 to 3.00 Å and 3 Br at 3.46 to 3.68 Å, where Rb had 7 F at 2.82 to 3.19 Å and 3 Br at 3.52 to 3.92 Å. At a charge of −1, it has 7 F at 2.63 to 3.18 Å and 3 Br at 3.44 to 3.83 Å, where Rb had 7 F at 2.82 to 3.19 Å and 3 Br at 3.52 to 3.92 Å, and lies 0.3 Å off the site, and one F atom has moved 1.9 Å towards the defect's site.", "Formation energy, not settled: 0.70 eV with the Fermi level in mid-gap (−1.69 eV at the valence-band top and 0.03 eV at the conduction-band bottom), under the conditions of growth that favour the defect most, with chemical potentials, counted from the elements at 0 K, of −5.88 eV for Ba and −2.90 eV for Rb, in equilibrium with Br₂ gas at 1000 K and 1 bar, elemental Sb, solid RbBr from the Materials Project and solid BaSbF₅ from the Materials Project. Where the energy is below zero, the defect would form until it had moved the Fermi level.", "At a charge of −1 the defect can capture a hole from the valence-band top, which frees 2.94 eV. Its luminescence isn't settled, since its levels aren't, so these numbers are only for information. The atoms then move, by 10.0 amu^½ Å in mass-weighted distance, and give 0.91 eV to phonons, so the emission peaks at 2.04 eV. Of that relaxation, 0.23 eV is the correction for the cell's size, mostly for the ions' polarisation beyond it. The motion and its forces are only those within the cell. By the forces that set off that motion, the phonons' mean energy is 32 meV, and so the Huang–Rhys factor is 29. That makes the band 0.40 eV wide at half its height in the cold, and 0.54 eV at 300 K. The two states' parabolas cross 1.1 eV up, which is the classical barrier to capture without light. Any error in HSE06's gap passes into these energies. This capture is at the level (0/−1), 2.94 eV above the valence-band top and 1.83 eV below the conduction-band bottom. That isn't among the levels above, since the state at a charge of 0 misses being stable by 0.30 eV where it comes nearest. In that state, with one unpaired electron and 70% of the atoms' spin on one Sb, it has 7 F at 2.62 to 2.93 Å and 3 Br at 3.45 to 3.96 Å, where Rb had 7 F at 2.82 to 3.19 Å and 3 Br at 3.52 to 3.92 Å, and one F atom has moved 1.3 Å towards the defect's site.", "At a charge of +1, −1, −2 and −3 at least one starting structure didn't settle, or rearranged the whole cell, and is left out.", "These further numbers aren't settled. States at a charge of −2 and −3 aren't counted, since the whole cell rearranged. If they are counted, then by r²SCAN's own states, at +1, 0, −1, −2 and −3, (−1/−2) lies 1.06 eV below the conduction-band bottom, and (−2/−3) lies 0.31 eV below the conduction-band bottom."], "on_the_method": {"known_error": "Twenty donors' levels were 0.15 eV from measured ones on average, but the seven deeper than 0.1 eV were 0.4 off and the worst 1.4; formation energies were 0.5 eV off for Schottky and Frenkel pairs, nearly all in halides, and a like calculation of neutral oxygen vacancies was 0.8 eV off."}}, "run_times": {"this_property": ["Our DFT code, r²SCAN single point (12 atoms, 45 k-points): 10 s on 4 vCPUs (Intel Xeon).", "Our DFT code, r²SCAN single point (12 atoms, 168 k-points): 9 s on 16 vCPUs (AMD EPYC).", "Our DFT code, HSE06 single point with band energies (12 atoms, 24 k-points, bands at 5 k-points): 96 s on 16 vCPUs (AMD EPYC).", "Our DFT code, r²SCAN single point with band energies (12 atoms, 84 k-points, bands at 4 k-points): 15 s on 4 vCPUs (Intel Xeon).", "Our DFT code, r²SCAN DFPT Γ-point phonons, permittivity and Born charges with their ground state (12 atoms, 45 k-points, further k-points of its own for the field's response): 31 s on 16 vCPUs (AMD EPYC).", "pydefect, finite-size charge corrections, 21 runs: 2 to 3 s each on 4 vCPUs (AMD EPYC), summing to 47 s.", "Its runs, timed or not, include those on the perfect crystal, and any on an element, but not those behind its hull of competing phases."]}}